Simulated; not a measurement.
{"formula": "Cs2TlYbF6", "space_group": "Fm-3m", "property": "electric field gradients and quadrupole couplings", "method": {"name": "r²SCAN", "program": "dft", "known_error": "In our tests on 74 crystals, none a known magnet or with a U, 83 quadrupole couplings lay typically 10% from the measured ones, but small ones can be far off, and in four salts with nearly degenerate d orbitals Fe's Mössbauer splittings were mostly 1.6 to 3 times too large."}, "notes": ["The gradients are for atoms at rest. Vzz is the tensor's principal value of largest size. A coupling is the size of eQVzz/h, for the isotope's tabulated quadrupole moment Q (Stone, IAEA, INDC(NDS)-0833, 2021).", "Spin–orbit coupling is left out, which can move the gradients at and beside Tl and Yb. In our tests it moved some heavy elements' by next to nothing, and Bi's in Bi₂Se₃ by over half.", "We haven't compared a gradient at Tl with measurement, so the known error doesn't cover it.", "The gradients are those of the magnetic state, whose order, uneven filling of the orbitals or slight distortion can give a site a gradient or an asymmetry that the structure's symmetry forbids. Where it makes a site's atoms differ, the largest is given. An NQR line leaves out the hyperfine field of that order, which would split it.", "The remaining notes are on the crystal's structure and ground state.", "r²SCAN binds trivalent Yb too weakly, by about 0.6 eV for each Yb atom beyond its usual error, and divalent YbCl₂ by 0.4, in our tests against measurement. It also puts Yb's filled 4f levels too high, which narrows the gap of a compound of divalent Yb or closes it.", "Beside the open 4f shell of trivalent Ce, Eu or Yb, the gap in r²SCAN usually opens at the 4f levels, and was 4 to 8 times too narrow in our tests on five oxides.", "With spin–orbit coupling a gap in r²SCAN is usually too narrow, so it needn't be nearer the real one than the gap without.", "r²SCAN can choose the wrong magnetic order, or give one to a crystal that really has none."], "caution": "The crystal's structure or ground state is in some doubt; see the notes after the results.", "structure": {"cell": {"a": 9.581}, "sites": [["Cs", "8c", 0.25, 0.25, 0.25], ["Tl", "4a", 0, 0, 0], ["Yb", "4b", 0.5, 0.5, 0.5], ["F", "24e", 0.2772, 0, 0]], "relaxed_in": "r²SCAN", "starting_structure": "a guess, made by putting other elements into another crystal's structure, and relaxing or resizing it with learned potentials"}, "values": {"sites": {"Cs": {"Vzz_1e21_V_per_m2": 0.37, "asymmetry": 0.0, "isotope": "133Cs", "quadrupole_coupling_size_MHz": 0.031, "highest_NQR_line_MHz": 0.007}, "Tl": {"Vzz_1e21_V_per_m2": -1.14, "asymmetry": 0.0}, "Yb": {"Vzz_1e21_V_per_m2": null}, "F": {"Vzz_1e21_V_per_m2": 1.53, "asymmetry": 0.14, "Vzz_axis": "towards a neighbouring Yb"}}}, "ground_state": {"method": "r²SCAN", "program": "dft", "energy_above_hull_meV_per_atom": 9, "magnetic_order": "ferromagnetic", "kind_of_order_is_decided_in_this_method": false}, "notes_on_the_results": {"notes": ["In 10²¹ V/m², Vzz comes out as +0.2 (asymmetry 0.00) at Yb. That isn't given as a value, since the f shell may be partly filled, and this calculation can't be relied on for which of its orbitals are filled.", "Among the atoms of F, Vzz lies along 3 different directions.", "By Löwdin's projections, F's p orbital along the axis of Vzz holds 1.86 electrons, and the two across it 1.88 each on average. These counts move charge from anions to cations, so they compare only between sites with like neighbours, and to about 0.03 electron. In our tests an imbalance of under 0.2 electron followed the gradient poorly.", "The remaining notes are on the crystal's structure and ground state.", "The magnetic order is undecided, since the lowest states are too close to rank with confidence.", "A distortion to a lower symmetry strains the crystal by up to 0.4% and shifts atoms by up to 0.04 Å, which is averaged out in the structure that is given."]}, "run_times": {"this_property": ["r²SCAN single point with electric field gradients (10 atoms, 6×6×6 k-mesh, spin-polarised): 48 s on 4 vCPUs (Intel Xeon).", "r²SCAN single point (10 atoms, 6×6×6 k-mesh, spin-polarised): 58 s on 4 vCPUs (Intel Xeon).", "Together these used 7.1 vCPU-minutes."]}}